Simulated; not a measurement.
{"series": "Cl adatoms on faces of Fe", "what_changes": "the face", "about": "These values are gathered from the members' own records, and the series may have further members that aren't given here. A pair of members is compared in the methods that have both. The methods disagree on it if two put it in opposite orders, each by more than any stated margin, and it's otherwise too close to tell if one is within that margin. Signs are counted likewise. A percentage is null where the mean size is within the margin. Agreement between methods doesn't show that they're right.", "quantities": [{"quantity": "barrier for hopping, in the easiest direction, in eV", "methods_and_checks": ["Plane-wave PAW in the DFT code. Sites and paths were searched on a learned potential that was corrected to each member's first method, and were converged in every semilocal one, while any hybrid's values are single points. A barrier for hopping is the highest saddle on the lowest route that was found from the adatom's lowest site to a copy of it, less that site's energy. On flat faces, mostly of metals, r²SCAN+rVV10's barriers have a median error of 26% against 87 measurements, which misses our mark of 20%."], "members": [{"member": "Fe(100)", "RPBE": 0.061, "r²SCAN+rVV10": 0.06}, {"member": "Fe(110)", "RPBE": 0.166, "r²SCAN+rVV10": 0.172}], "agreement": {"margin": 0.02, "r²SCAN+rVV10 against RPBE": {"on_each_member's_sign": {"agree": 2, "disagree": 0}, "on_each_pair's_order": {"agree": 1, "disagree": 0}, "mean_difference": 0.0025, "mean_absolute_difference_as_percent_of_the_mean_size": 3.1, "mean_absolute_difference_in_changes_between_members_as_percent_of_their_mean_size": 6.7}}}, {"quantity": "adsorption energy, in eV", "methods_and_checks": ["Plane-wave PAW in the DFT code. Sites and paths were searched on a learned potential that was corrected to each member's first method, and were converged in every semilocal one, while any hybrid's values are single points. An adsorption energy is from the clean slab and the free atom, and is negative where the atom binds. Against 26 measured adsorption energies of metal atoms, nearly all on metals, r²SCAN+rVV10's median error is 26% (0.53 eV; always guessing the measured median gives 15%), and it binds too strongly in 21. That misses our mark of 10%."], "members": [{"member": "Fe(100)", "RPBE": -3.682, "r²SCAN+rVV10": -4.228}, {"member": "Fe(110)", "RPBE": -3.639, "r²SCAN+rVV10": -4.503}], "agreement": {"margin": 0.02, "r²SCAN+rVV10 against RPBE": {"on_each_member's_sign": {"agree": 2, "disagree": 0}, "on_each_pair's_order": {"agree": 0, "disagree": 1}, "mean_difference": -0.705, "mean_absolute_difference_as_percent_of_the_mean_size": 19.3, "mean_absolute_difference_in_changes_between_members_as_percent_of_their_mean_size": 739.5}}}]}